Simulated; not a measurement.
{"formula": "La4Bi2N2S", "space_group": "C2/m", "property": "plasma frequency and Fermi velocity", "method": {"name": "r²SCAN+rVV10", "program": "The DFT code and BoltzTraP2 26.3.1", "known_error": "In our tests on 28 metals, its plasma frequencies missed the measured ones by 13% in the median and were mostly too high, most of all in the magnets Fe and FeSn, at 1.7 and 2.6 times the measured."}, "notes": ["BoltzTraP2 interpolated the bands from 1796 irreducible k-points. The sums over the Fermi surface are at 300 K, without spin–orbit coupling. The plasma frequency is Drude's, unscreened. All electrons are taken to have one mean free path λ, which isn't calculated. Correlations that make electrons heavier are left out."], "structure": {"cell": {"a": 15.075, "b": 4.334, "c": 8.148, "beta": 110.57}, "sites": [["La", "4i", 0.2129, 0, 0.1447], ["La", "4i", 0.4736, 0, 0.2172], ["Bi", "4i", 0.1114, 0, 0.5362], ["N", "4i", 0.3272, 0, 0.0102], ["S", "2a", 0, 0, 0]], "relaxed_in": "r²SCAN+rVV10", "starting_structure": "a calculated one from the Alexandria database"}, "values": {"plasma_frequency_eV": 2.02, "rms_fermi_velocity_1e5_m_per_s": 4.47, "resistivity_times_mean_free_path_1e-16_ohm_m2": 57.1, "lowest_plasma_frequency_eV": 0.58, "highest_plasma_frequency_eV": 2.46, "resistivity_times_mean_free_path_along_best_axis_1e-16_ohm_m2": 37.5, "resistivity_times_mean_free_path_along_worst_axis_1e-16_ohm_m2": 513}, "ground_state": {"method": "r²SCAN+rVV10", "program": "dft", "energy_above_hull_meV_per_atom": 25, "magnetic_order": "none"}, "notes_on_the_results": {"notes": ["The plasma frequency is 2.46 eV along b, 2.42 along a and 0.58 normal to the ab plane, with a root mean square of 2.02. On their own k-mesh, these sums have 0.22 states per eV and atom at the Fermi level.", "The resistivity times λ is 37.5 × 10⁻¹⁶ Ω m² along b, 41.8 at 2° from a and 513 at 2° from the normal to the ab plane, with a harmonic mean of 57.1."]}, "run_times": {"this_property": ["r²SCAN+rVV10 single point with band energies, 7 runs (9 atoms, 200 k-points): from 14 s (bands at 239 k-points) to 58 s (bands at 1,796 k-points) on 16 vCPUs (AMD EPYC), summing to 2.9 min.", "BoltzTraP2, band interpolation and Boltzmann transport, 4 runs (9 atoms, 3 bands): from 4 s (95 irreducible k-points) to 17 s (1,796 irreducible k-points) on 4 vCPUs (AMD EPYC), summing to 29 s.", "Together these used 48 vCPU-minutes."]}}